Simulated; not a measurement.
{"formula": "BaRuGe3", "space_group": "I4mm", "property": "Mössbauer parameters", "of": {"nucleus": "99Ru"}, "method": {"name": "r²SCAN", "program": "dft", "known_error": "In our tests its isomer shifts missed 11 measured ones by 0.06 mm/s on average, of a range of 1.9."}, "notes": ["The parameters are for atoms at rest. Velocities are for the γ ray of 89.4 keV. The coupling is eQVzz, for the excited level's tabulated quadrupole moment Q of +231 mb (Stone, IAEA, INDC(NDS)-0833, 2021).", "The isomer shift is against Ru metal, from the density at the nucleus by a straight line that is fitted to the measured shifts of 11 sites. Four of those are complex ions, which we calculated in salts of our own choice. We haven't compared this nucleus's calculated couplings with measured ones."], "structure": {"cell": {"a": 4.573, "c": 10.253}, "sites": [["Ba", "2a", 0, 0, 0], ["Ru", "2a", 0, 0, 0.3478], ["Ge", "2a", 0, 0, 0.5842], ["Ge", "4b", 0, 0.5, 0.2489]], "relaxed_in": "r²SCAN", "starting_structure": "a calculated one from the Alexandria database"}, "values": {"sites": {"Ru": {"isomer_shift_mm_per_s": -0.34, "quadrupole_coupling_mm_per_s": 0.3, "Vzz_1e21_V_per_m2": 3.83, "asymmetry": 0, "Vzz_axis": "along c (towards a neighbouring Ge)"}}}, "ground_state": {"method": "r²SCAN", "program": "dft", "energy_above_hull_meV_per_atom": 120, "magnetic_order": "none"}, "notes_on_the_results": {"notes": ["By Löwdin's projections, Ru's d orbitals hold 7.48 electrons, and dxy + dx²−y² − (dxz + dyz)/2 − dz² is +0.04, with z along the axis of Vzz. These counts move charge from anions to cations, so they compare only between sites with like neighbours, and to about 0.03 electron. A positive imbalance makes Vzz more positive, but uneven p orbitals, which aren't counted, often outweigh it."]}, "run_times": {"this_property": ["r²SCAN single point with electric field gradients, 2 runs (5 atoms): 36 s (2,025 k-points) and 88 s (3,888 k-points) on 4 vCPUs (Intel Xeon).", "r²SCAN single point (5 atoms, 864 k-points): 31 s on 4 vCPUs (Intel Xeon).", "Together these used 10 vCPU-minutes."]}}